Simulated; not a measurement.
{"formula": "MnAlSi", "space_group": "Pnma", "property": "shifts of the vibrations at Γ with pressure", "method": {"name": "harmonic modes at Γ, from force constants by perturbation theory in r²SCAN, in cells with 2% less and more volume, with the shape and atoms relaxed", "program": "The DFT code, with our own scripts for the modes and their slopes", "known_error": "In our tests on 14 insulators without moments, half of 62 measured slopes, all under 10 cm⁻¹ per GPa, were met within 0.4, and nine in ten within 1.1."}, "notes": ["A Grüneisen parameter is −d ln ν/d ln V, and a slope is that times the frequency over the bulk modulus, both at zero pressure and 0 K.", "Polar modes are taken at their transverse frequencies.", "In our tests, two codes' Grüneisen parameters differed by up to 0.15 for lines above 170 cm⁻¹, and mostly by up to 0.4 for those from 90 to 150, and none under 90 was compared.", "The remaining notes are on the crystal's structure and ground state.", "In an intermetallic compound, boride, carbide or silicide of a transition metal, the gap in r²SCAN can be too wide as well as too narrow."], "structure": {"cell": {"a": 6.014, "b": 3.022, "c": 7.819}, "sites": [["Mn", "4c", 0.1238, 0.25, 0.2446], ["Al", "4c", 0.1275, 0.25, 0.5877], ["Si", "4c", 0.1246, 0.25, 0.9047]], "relaxed_in": "r²SCAN", "starting_structure": "a calculated one from the Open Quantum Materials Database"}, "values": {"highest_mode_slope_cm-1_per_GPa": 3.8, "highest_mode_gruneisen_parameter": 1.38, "least_gruneisen_parameter_of_modes_from_50_cm-1": 1.1, "modes": [{"frequency_cm-1": 175, "symmetry": "Ag", "allowed_in": "Raman", "gruneisen_parameter": 1.61, "slope_cm-1_per_GPa": 1.5, "kinetic_energy_and_motion": "Mn 38%, Al 32%, Si 30%"}, {"frequency_cm-1": 179, "symmetry": "B3u", "allowed_in": "infrared", "gruneisen_parameter": 1.62, "slope_cm-1_per_GPa": 1.5, "kinetic_energy_and_motion": "Si 34%, Mn 34%, Al 32%"}, {"frequency_cm-1": 218, "symmetry": "Au", "allowed_in": "neither Raman nor infrared", "gruneisen_parameter": 1.73, "slope_cm-1_per_GPa": 2.0, "kinetic_energy_and_motion": "Si 54%, Al 25%, Mn 21%"}, {"frequency_cm-1": 228, "symmetry": "B1u", "allowed_in": "infrared", "gruneisen_parameter": 1.57, "slope_cm-1_per_GPa": 1.9, "kinetic_energy_and_motion": "Al 52%, Si 46%"}, {"frequency_cm-1": 229, "symmetry": "B2g", "allowed_in": "Raman", "gruneisen_parameter": 2.18, "slope_cm-1_per_GPa": 2.6, "kinetic_energy_and_motion": "Mn 72%, Si 19%; stretches Mn–Si"}, {"frequency_cm-1": 230, "symmetry": "Ag", "allowed_in": "Raman", "gruneisen_parameter": 1.35, "slope_cm-1_per_GPa": 1.6, "kinetic_energy_and_motion": "Mn 80%, Al 16%"}, {"frequency_cm-1": 238, "symmetry": "B1g", "allowed_in": "Raman", "gruneisen_parameter": 1.26, "slope_cm-1_per_GPa": 1.6, "kinetic_energy_and_motion": "Mn 87%"}, {"frequency_cm-1": 253, "symmetry": "B3g", "allowed_in": "Raman", "gruneisen_parameter": 1.82, "slope_cm-1_per_GPa": 2.4, "kinetic_energy_and_motion": "Mn 91%"}, {"frequency_cm-1": 255, "symmetry": "B3u", "allowed_in": "infrared", "gruneisen_parameter": 1.93, "slope_cm-1_per_GPa": 2.6, "kinetic_energy_and_motion": "Mn 61%, Si 30%; stretches Mn–Si"}, {"frequency_cm-1": 263, "symmetry": "Au", "allowed_in": "neither Raman nor infrared", "gruneisen_parameter": 1.66, "slope_cm-1_per_GPa": 2.3, "kinetic_energy_and_motion": "Mn 67%, Al 31%"}, {"frequency_cm-1": 275, "symmetry": "B1g", "allowed_in": "Raman", "gruneisen_parameter": 2.05, "slope_cm-1_per_GPa": 3.0, "kinetic_energy_and_motion": "Si 82%, Al 17%; stretches Mn–Si"}, {"frequency_cm-1": 279, "symmetry": "Ag", "allowed_in": "Raman", "gruneisen_parameter": 1.58, "slope_cm-1_per_GPa": 2.3, "kinetic_energy_and_motion": "Mn 63%, Si 24%"}, {"frequency_cm-1": 283, "symmetry": "B2u", "allowed_in": "infrared", "gruneisen_parameter": 1.94, "slope_cm-1_per_GPa": 2.9, "kinetic_energy_and_motion": "Si 73%, Al 16%; stretches Mn–Si"}, {"frequency_cm-1": 293, "symmetry": "B1u", "allowed_in": "infrared", "gruneisen_parameter": 2.0, "slope_cm-1_per_GPa": 3.1, "kinetic_energy_and_motion": "Mn 43%, Si 43%; stretches Mn–Si"}, {"frequency_cm-1": 298, "symmetry": "B3g", "allowed_in": "Raman", "gruneisen_parameter": 1.82, "slope_cm-1_per_GPa": 2.9, "kinetic_energy_and_motion": "Si 82%; stretches Mn–Si"}, {"frequency_cm-1": 315, "symmetry": "Au", "allowed_in": "neither Raman nor infrared", "gruneisen_parameter": 1.67, "slope_cm-1_per_GPa": 2.8, "kinetic_energy_and_motion": "Si 44%, Al 44%; stretches Al–Si and Mn–Si"}, {"frequency_cm-1": 321, "symmetry": "B2u", "allowed_in": "infrared", "gruneisen_parameter": 1.74, "slope_cm-1_per_GPa": 2.9, "kinetic_energy_and_motion": "Al 59%, Mn 39%"}, {"frequency_cm-1": 325, "symmetry": "B2g", "allowed_in": "Raman", "gruneisen_parameter": 1.12, "slope_cm-1_per_GPa": 1.9, "kinetic_energy_and_motion": "Al 43%, Mn 40%, Si 17%"}, {"frequency_cm-1": 328, "symmetry": "B3u", "allowed_in": "infrared", "gruneisen_parameter": 1.61, "slope_cm-1_per_GPa": 2.8, "kinetic_energy_and_motion": "Mn 53%, Al 32%, Si 15%"}, {"frequency_cm-1": 331, "symmetry": "B1u", "allowed_in": "infrared", "gruneisen_parameter": 1.1, "slope_cm-1_per_GPa": 1.9, "kinetic_energy_and_motion": "Mn 53%, Al 25%, Si 22%"}, {"frequency_cm-1": 335, "symmetry": "Ag", "allowed_in": "Raman", "gruneisen_parameter": 2.18, "slope_cm-1_per_GPa": 3.8, "kinetic_energy_and_motion": "Si 79%; stretches Mn–Si"}, {"frequency_cm-1": 347, "symmetry": "B2g", "allowed_in": "Raman", "gruneisen_parameter": 1.68, "slope_cm-1_per_GPa": 3.0, "kinetic_energy_and_motion": "Mn 48%, Al 48%"}, {"frequency_cm-1": 358, "symmetry": "B1u", "allowed_in": "infrared", "gruneisen_parameter": 1.55, "slope_cm-1_per_GPa": 2.9, "kinetic_energy_and_motion": "Mn 46%, Al 39%"}, {"frequency_cm-1": 366, "symmetry": "B2g", "allowed_in": "Raman", "gruneisen_parameter": 1.63, "slope_cm-1_per_GPa": 3.1, "kinetic_energy_and_motion": "Si 82%; stretches Mn–Si"}, {"frequency_cm-1": 378, "symmetry": "B3g", "allowed_in": "Raman", "gruneisen_parameter": 1.55, "slope_cm-1_per_GPa": 3.1, "kinetic_energy_and_motion": "Al 83%; stretches Al–Si"}, {"frequency_cm-1": 384, "symmetry": "B1g", "allowed_in": "Raman", "gruneisen_parameter": 1.78, "slope_cm-1_per_GPa": 3.6, "kinetic_energy_and_motion": "Al 74%; stretches Al–Si and Mn–Si"}, {"frequency_cm-1": 407, "symmetry": "B3u", "allowed_in": "infrared", "gruneisen_parameter": 1.67, "slope_cm-1_per_GPa": 3.6, "kinetic_energy_and_motion": "Al 60%, Si 39%; stretches Al–Si"}, {"frequency_cm-1": 425, "symmetry": "Ag", "allowed_in": "Raman", "gruneisen_parameter": 1.57, "slope_cm-1_per_GPa": 3.5, "kinetic_energy_and_motion": "Al 69%, Si 24%"}, {"frequency_cm-1": 435, "symmetry": "B2g", "allowed_in": "Raman", "gruneisen_parameter": 1.37, "slope_cm-1_per_GPa": 3.1, "kinetic_energy_and_motion": "Si 55%, Mn 27%, Al 18%; stretches Mn–Si and Al–Si"}, {"frequency_cm-1": 460, "symmetry": "B3u", "allowed_in": "infrared", "gruneisen_parameter": 1.2, "slope_cm-1_per_GPa": 2.9, "kinetic_energy_and_motion": "Si 56%, Al 44%; stretches Al–Si and Mn–Si"}, {"frequency_cm-1": 519, "symmetry": "Ag", "allowed_in": "Raman", "gruneisen_parameter": 1.26, "slope_cm-1_per_GPa": 3.4, "kinetic_energy_and_motion": "Al 61%, Si 38%; stretches Al–Si"}, {"frequency_cm-1": 520, "symmetry": "B1u", "allowed_in": "infrared", "gruneisen_parameter": 1.41, "slope_cm-1_per_GPa": 3.8, "kinetic_energy_and_motion": "Si 49%, Al 44%; stretches Al–Si"}, {"frequency_cm-1": 520, "symmetry": "B2g", "allowed_in": "Raman", "gruneisen_parameter": 1.38, "slope_cm-1_per_GPa": 3.8, "kinetic_energy_and_motion": "Al 71%, Si 23%; stretches Al–Si and Mn–Si"}], "bulk_modulus_GPa": 191, "percent_change_of_axes_for_1_percent_of_volume": {"a": 0.35, "b": 0.34, "c": 0.3}}, "ground_state": {"method": "r²SCAN", "program": "dft", "energy_above_hull_meV_per_atom": 62, "magnetic_order": "none"}, "notes_on_the_results": {"notes": ["A separate calculation of its harmonic spectrum, by frozen waves, found no imaginary mode at its own wavevectors.", "The remaining notes are on the crystal's structure and ground state.", "The crystal lies 62 meV per atom above another structure of this formula, one from our own calculations in space group P4/nmm."]}, "run_times": {"this_property": ["r²SCAN relaxation in a fixed cell, 6 runs (12 atoms, 264 k-points): from 7 s (2 steps) to 18 s (4 steps) on 16 vCPUs (AMD EPYC), summing to 73 s.", "r²SCAN DFPT Γ-point phonons with their ground state, 3 runs (12 atoms, 168 k-points): 19 to 49 s each on 16 vCPUs, summing to 88 s.", "Together these used 43 vCPU-minutes."]}}